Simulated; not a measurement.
{"material": "amorphous Zr₄₁Ti₂₅La₂₃Sr₁₁ oxide", "nominal_atomic_percent": {"La": 8.29, "O": 63.96, "Sr": 3.96, "Ti": 9.01, "Zr": 14.77}, "how_its_cells_were_made": "The learned potential PET-MAD-S 1.6 cooled 6 melts of about 99 atoms (starting temperature 3800 to 4400 K) at 84 to 98 K/ps, with its pressure corrected to DFT's, to 45% of their starting temperature, and then to 300 K in a few ps. VASP, in r²SCAN+rVV10 without spin, then relaxed each glass's atoms and volume at 0 K. Springs kept the hot anions from pairing. So fast a quench leaves more disorder than a real glass has, and the composition may really crystallise or unmix.", "cell": "Number 1 of 6. One cell's values scatter about the glass's.", "atoms_in_the_cell": {"La": 8, "O": 64, "Sr": 4, "Ti": 9, "Zr": 15}, "structure": {"method": "A learned potential's quench, last relaxed in r²SCAN+rVV10 by our DFT code.", "cubic_cell_side_angstrom": 11.065, "positions_angstrom": {"La": [[4.35, 6.04, 6.97], [10.45, 2.9, 1.31], [7.54, 8.83, 8.14], [6.75, 7.2, 0.54], [0.36, 7.79, 6.29], [5.14, 4.53, 3.47], [8.19, 5.08, 8.82], [3.14, 2.49, 0.93]], "O": [[7.56, 8.02, 3.8], [4.42, 3.79, 5.93], [5.5, 3.34, 0.76], [0.4, 9.56, 1.41], [9.79, 0.87, 2.5], [7.74, 2.4, 8.27], [1.63, 8.82, 4.45], [9.02, 5.97, 4.81], [4.01, 2.48, 3.15], [0.38, 5.31, 5.8], [5.78, 4.47, 8.28], [6.2, 0.24, 9.39], [4.23, 8.56, 7.36], [1.52, 2.83, 4.69], [5.74, 0.4, 3.68], [1.62, 7.42, 8.32], [3.45, 10.76, 8.28], [8.86, 8.32, 1.08], [3.17, 0.52, 5.29], [6.75, 6.8, 7.28], [8.8, 8.19, 6.11], [1.24, 9.87, 9.63], [3.77, 6.37, 9.26], [0.63, 6.63, 2.74], [6.38, 9.69, 5.86], [4.08, 2.72, 9.31], [8.2, 7.19, 9.62], [7.01, 5.39, 2.26], [1.57, 4.1, 1.9], [1.41, 6.7, 10.91], [7.82, 2.98, 2.89], [9.75, 10.88, 10.56], [9.07, 4.8, 0.68], [7.91, 10.29, 3.16], [10.11, 8.76, 8.28], [9.05, 11.01, 5.39], [6.74, 5.08, 10.61], [1.19, 1.37, 0.33], [2.83, 0.17, 2.28], [5.09, 1.25, 7.13], [9.13, 0.22, 8.18], [10.79, 5.35, 8.8], [2.01, 4.55, 7.84], [5.6, 8.99, 1.76], [4.13, 9.37, 4.47], [5.85, 8.71, 9.97], [2.76, 7.93, 2.34], [3.41, 9.21, 10.93], [2.6, 6.91, 5.68], [7.37, 10.89, 0.54], [8.35, 2.48, 0.07], [2.67, 4.52, 10.63], [10.33, 4.23, 3.28], [0.55, 10.39, 6.86], [5.18, 6.95, 4.59], [9.79, 2.19, 4.86], [10.3, 8.92, 3.78], [4.45, 5.84, 0.94], [3.04, 5.62, 3.48], [6.81, 4.68, 5.32], [7.44, 2.18, 5.56], [9.25, 4.01, 6.78], [3.99, 0.56, 10.84], [0.06, 2.42, 7.47]], "Sr": [[10.45, 7.7, 10.36], [9.34, 6.45, 2.53], [0.57, 0.45, 4.54], [2.6, 2.35, 6.83]], "Ti": [[3.92, 0.77, 3.63], [4.55, 1.0, 9.03], [10.83, 10.35, 8.44], [0.11, 4.31, 7.33], [8.82, 9.33, 4.67], [1.9, 5.71, 9.33], [7.39, 3.98, 1.06], [0.99, 8.39, 2.82], [3.33, 7.58, 4.21]], "Zr": [[5.42, 10.16, 0.13], [8.78, 3.99, 4.68], [9.21, 1.8, 6.85], [1.88, 10.57, 0.43], [4.51, 10.3, 6.36], [4.8, 4.57, 10.18], [6.04, 3.04, 6.79], [1.18, 4.55, 3.98], [6.01, 9.36, 3.68], [7.27, 6.73, 5.37], [9.21, 10.24, 1.35], [8.09, 0.97, 9.93], [2.5, 5.95, 1.36], [8.12, 1.15, 3.81], [3.05, 8.7, 9.03]]}}, "density": {"method": "The volume that VASP's r²SCAN+rVV10 gave after the learned potential's quench.", "known_error": "It was 4% from the measured density (root mean square) in 45 oxide glasses and dense films.", "g_per_cm3": 5.25}, "thermal_conductivity": {"method": "Calculated by the harmonic theory of Allen and Feldman, in r²SCAN+rVV10 without spin, by our plane-wave PAW DFT code. That relaxed the cell's atoms again at its volume, to 0.003 eV/Å, and found its force constants by perturbation theory, at 500 eV and Γ. They were interpolated to 4×4×4 wavevectors, with the long-ranged forces of the Born charges. A mode's diffusivity sums its couplings to the others by the heat flux, and we gave that sum's delta function a Gaussian's standard deviation of 1.1 meV, which is four spacings of the lower half of the modes. The modes have Bose–Einstein statistics, and the structure is frozen at every temperature. Anharmonicity, the long free paths of sound waves, any electrons' heat and a film's interfaces are left out.", "known_error": "It usually reads low, and it failed its check on films. For about 55 bulk oxide glasses at room temperature, it gave a median 0.8 of the measured value, and 0.65 to 1.1 for eight in ten. About a quarter of those were measured as diffusivities, which we multiplied by our own heat capacities. For 19 oxide and nitride films the median was 0.8 too, but that range was 0.5 to 1.6, and it predicted the changes between one laboratory's films no better than assuming none. In–Zn and In–Ga–Zn oxides read 0.45 to 0.75, and no oxide of Hf or Zr could be checked. Other temperatures are nearly unchecked, and the cold values can be much lower still, as Si₃N₄'s was at 100 K.", "at_300_k_w_per_m_k": 0.872, "along_x_y_and_z_at_300_k_w_per_m_k": [0.839, 0.898, 0.879], "by_temperature_w_per_m_k": {"100 K": 0.432, "150 K": 0.603, "200 K": 0.725, "250 K": 0.811, "300 K": 0.872, "400 K": 0.946, "500 K": 0.987, "600 K": 1.01}}, "dielectric_response": {"method": "Perturbation theory in r²SCAN+rVV10 by our DFT code, on a shifted 2×2×2 mesh, with the ions' part from the harmonic modes at Γ. One soft mode can dominate that part in a cell.", "known_error": "These weren't themselves checked against measurements. In 356 oxide cells both constants were a median 2% above those of a method in VASP, whose static constant erred by about 25% against measured oxides. That one was 1.6 to 1.8 times too high for five of nine films with much La or Zr, and only 0.4 to 0.6 of the four highest measured constants, those of Nb₂O₅, SrTa₂O₆, LaLuO₃ and a bismuth borate.", "electronic_dielectric_constant": 4.46, "static_dielectric_constant": 24.0, "mean_born_charges_e": {"La": 4.27, "O": -2.49, "Sr": 2.68, "Ti": 4.49, "Zr": 4.93}}, "run_times": ["r²SCAN+rVV10 relaxation, perturbation theory with a field and Allen–Feldman sums in our DFT code (100 atoms): 559 s on 16 vCPUs (AMD EPYC)."]}